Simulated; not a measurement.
{"material": "Pd(111) on Ga₂O₃(010) (β-gallia structure)", "family": "metal films on oxides and halides", "design": {"metal": "Pd(111)", "substrate": "Ga2O3(010)"}, "interface": "Pd(111) on Ga₂O₃(010) (β-gallia structure)", "metal_structure": "fcc", "model": "A clean film on a clean face, at 0 K. It is strained to a common cell with at least six of its atoms to a layer, and never to a smaller one or a multiple of that, even where the two lattices match, so it usually meets the face at many different sites. The work of adhesion is the work to part them, or twice the metal's surface energy if that is less. The contact angle follows from it by the Young–Dupré equation.", "method": "r²SCAN+rVV10 with PAW at 450 eV, in the DFT code. The learned potential PET-MAD searched for the face's reconstruction and the film's placing, and DFT relaxed the lowest that it found, with the ceramic's lower half held and the film's outer layers rigid. There is no dipole correction. Each material's crystal and surface energy, and an insulator's band edges, were calculated once beforehand, and aren't among this design's timed runs.", "check_against_measurements": {"summary": "The work of adhesion was compared with published wetting, mostly read at second hand (Harding 1970, Ogino 1973, Li 1992, Gladkikh 2015, and others). Nearly all is of liquid drops, whose works were divided by 0.78, the median ratio of the liquids' measured tensions to the calculated surface energies. On 46 pairs, changes were 0.73 J/m² off, against 0.84 for predicting none, but changes of substrate alone were no better than predicting none, and Fe, Co and Ni on silica came out about 1 J/m² too low. So the least change is supported only for a change of metal. A single contact angle, fitted to all pairs, does better, at 0.60. Pairs that reacted in the laboratory were left out, though some are allowed here, such as Ti on MgO. The angle was not scored, and the height and the barrier are unchecked. Three pairs that were found later, on Y₂O₃ and BaTiO₃, were missed by 0.4 to 0.6 J/m², and leave those figures nearly as they are. Only 16 of the listed crystals were compared, so the rest are unchecked, as are films of Sb, Bi and compounds.", "properties": {"work of adhesion": {"bar": "missed, with an error in a change of 0.73 J/m² where at most 0.45 was allowed, and 73% of signs right where 80% were needed", "least_change_taken_as_resolved": "0.8 J/m²"}}, "failed": {"a work of adhesion's change between two substrates": "an error in a change of 0.68 J/m², against a bar of 0.45 and 0.60 for predicting no change"}}, "work_of_adhesion_J_per_m2": 1.85, "work_to_part_J_per_m2": 1.85, "work_to_part_before_sides_relax_J_per_m2": 2.55, "work_to_part_by_PET_MAD_J_per_m2": 1.44, "given_back_as_sides_relax_J_per_m2": {"film": 0.06, "ceramic": 0.64}, "contact_angle_degrees": 91, "metal_surface_energy_J_per_m2": 1.89, "ceramic_surface_energy_mean_of_both_faces_J_per_m2": 2.01, "first_layer_above_highest_ceramic_atom_angstrom": 1.9, "first_layer_to_nearest_ceramic_atom": {"Pd–Ga": {"least_angstrom": 2.4, "mean_angstrom": 2.69, "film_atoms": 20, "film_atoms_near_the_least": 12, "near_means_within_angstrom": 0.35}, "Pd–O": {"least_angstrom": 2.1, "mean_angstrom": 2.47, "film_atoms": 20, "film_atoms_near_the_least": 14, "near_means_within_angstrom": 0.35}}, "in_the_top_angstrom_of_a_cell_of_the_bare_face": "6 O and 4 Ga", "area_angstrom2": 137.4, "film_principal_strains": [0.0528, -0.0049], "angle_as_laid_between_film_shortest_in_plane_bond_and_face_shortest_repeat_degrees": 0.0, "k_mesh": [4, 1, 1], "electron_barrier_with_HSE06_edges_eV": 1.62, "ceramic_HSE06_gap_on_its_mesh_eV": 4.26, "barrier_range_over_the_middle_atoms_eV": 0.76, "barrier_definition": "The bulk's HSE06 conduction edge, lined up on the electrostatic potential at the slab's middle atoms, less the slab's r²SCAN+rVV10 Fermi level. The range is the span of those atoms' line-ups. That span is between single sites of a thin, relaxed slab, and isn't the mean's error. In 173 test designs the innermost atoms alone moved the mean by at most about 0.25 eV.", "bulk_HSE06_and_r2SCAN_edges_seconds_on_16_CPUs": 66, "crystals": ["Ga₂O₃ is indexed in C2/m, with a = 12.210 Å, b = 3.032 Å, c = 5.794 Å, β = 103.8°, as DFT relaxed it."], "structure_relaxed_by_PET_MAD": {"cell_angstrom": [[-1.368, 5.63, 0.0], [-23.037, -5.63, 0.0], [0.0, 0.0, 27.449]], "elements": ["Ga", "Ga", "Ga", "Ga", "Ga", "Ga", "Ga", "Ga", "O", "O", "O", "O", "O", "O", "O", "O", "O", "O", "O", "O", "Ga", "Ga", "Ga", "Ga", "Ga", "Ga", "Ga", "Ga", "O", "O", "O", "O", "O", "O", "O", "O", "O", "O", "O", "O", "Ga", "Ga", "Ga", "Ga", "Ga", "Ga", "Ga", "Ga", "O", "O", "O", "O", "O", "O", "O", "O", "O", "O", "O", "O", "Ga", "Ga", "Ga", "Ga", "Ga", "Ga", "Ga", "Ga", "O", "O", "O", "O", "O", "O", "O", "O", "O", "O", "O", "O", "Ga", "Ga", "Ga", "Ga", "Ga", "Ga", "Ga", "Ga", "O", "O", "O", "O", "O", "O", "O", "O", "O", "O", "O", "O", "Ga", "Ga", "Ga", "Ga", "Ga", "Ga", "Ga", "Ga", "O", "O", "O", "O", "O", "O", "O", "O", "O", "O", "O", "O", "Pd", "Pd", "Pd", "Pd", "Pd", "Pd", "Pd", "Pd", "Pd", "Pd", "Pd", "Pd", "Pd", "Pd", "Pd", "Pd", "Pd", "Pd", "Pd", "Pd", "Pd", "Pd", "Pd", "Pd", "Pd", "Pd", "Pd", "Pd", "Pd", "Pd", "Pd", "Pd", "Pd", "Pd", "Pd", "Pd", "Pd", "Pd", "Pd", "Pd", "Pd", "Pd", "Pd", "Pd", "Pd", "Pd", "Pd", "Pd", "Pd", "Pd", "Pd", "Pd", "Pd", "Pd", "Pd", "Pd", "Pd", "Pd", "Pd", "Pd", "Pd", "Pd", "Pd", "Pd", "Pd", "Pd", "Pd", "Pd", "Pd", "Pd", "Pd", "Pd", "Pd", "Pd", "Pd", "Pd", "Pd", "Pd", "Pd", "Pd"], "positions_angstrom": [[-5.7, 4.509, 5.843], [-16.534, -1.121, 5.843], [-7.867, 1.117, 5.842], [-18.702, -4.513, 5.842], [-2.08, 0.945, 5.85], [-14.282, 0.945, 5.85], [-10.122, -0.947, 5.85], [-22.324, -0.947, 5.85], [-4.823, 3.044, 5.566], [-15.657, -2.587, 5.566], [-8.747, 2.581, 5.566], [-19.581, -3.049, 5.566], [-24.006, -1.414, 5.524], [-11.804, -1.414, 5.524], [-12.6, 1.412, 5.524], [-0.398, 1.412, 5.524], [-8.323, -0.578, 5.501], [-20.525, -0.578, 5.501], [-3.879, 0.574, 5.5], [-16.081, 0.574, 5.5], [-11.604, 1.645, 7.02], [-22.439, -3.985, 7.02], [-1.965, 3.984, 7.02], [-12.8, -1.646, 7.02], [-8.916, 3.665, 7.067], [-19.751, -1.966, 7.067], [-4.653, 1.963, 7.068], [-15.488, -3.667, 7.068], [-10.246, 0.399, 7.186], [-22.448, 0.399, 7.186], [-1.957, -0.401, 7.186], [-14.159, -0.401, 7.186], [-6.508, 1.296, 7.074], [-18.71, 1.296, 7.074], [-5.693, -1.298, 7.073], [-17.896, -1.298, 7.073], [-2.647, 2.23, 7.177], [-14.849, 2.23, 7.177], [-9.554, -2.232, 7.177], [-21.756, -2.232, 7.177], [-4.714, -1.15, 8.649], [-16.916, -1.15, 8.649], [-7.489, 1.15, 8.649], [-19.691, 1.15, 8.649], [-2.152, 0.874, 8.649], [-14.354, 0.874, 8.649], [-10.05, -0.874, 8.649], [-22.253, -0.874, 8.649], [-4.843, 3.133, 8.649], [-15.678, -2.498, 8.649], [-8.727, 2.498, 8.649], [-19.561, -3.133, 8.649], [-1.057, 4.171, 8.649], [-11.892, -1.46, 8.649], [-12.513, 1.46, 8.649], [-23.347, -4.171, 8.649], [-8.061, -0.622, 8.649], [-20.263, -0.622, 8.649], [-4.141, 0.622, 8.649], [-16.343, 0.622, 8.649], [-11.498, 1.719, 10.153], [-22.321, -4.013, 10.168], [-2.073, 3.92, 10.152], [-12.913, -1.625, 10.168], [-8.941, 3.718, 10.113], [-19.742, -1.964, 10.133], [-4.64, 1.919, 10.11], [-15.494, -3.682, 10.117], [-10.263, 0.362, 10.173], [-22.444, 0.268, 10.204], [-1.944, -0.357, 10.168], [-14.16, -0.278, 10.193], [-6.487, 1.355, 10.18], [-18.681, 1.321, 10.175], [-5.732, -1.335, 10.167], [-17.926, -1.334, 10.171], [-2.664, 2.157, 10.183], [-14.876, 2.233, 10.177], [-9.54, -2.149, 10.185], [-21.723, -2.241, 10.191], [-4.774, -1.207, 11.754], [-16.969, -1.11, 11.75], [-7.442, 1.248, 11.776], [-19.612, 1.084, 11.771], [-2.142, 0.728, 11.742], [-14.387, 0.958, 11.693], [-10.08, -0.693, 11.763], [-22.211, -0.969, 11.711], [-4.922, 3.074, 11.642], [-15.756, -2.452, 11.607], [-8.654, 2.607, 11.668], [-19.461, -3.201, 11.629], [-1.012, 4.079, 11.682], [-11.901, -1.357, 11.723], [-12.56, 1.554, 11.68], [-23.35, -4.269, 11.712], [-8.067, -0.495, 11.7], [-20.195, -0.682, 11.708], [-4.159, 0.54, 11.672], [-16.405, 0.658, 11.672], [-11.61, 1.857, 13.22], [-22.313, -4.12, 13.222], [-1.996, 3.812, 13.204], [-12.962, -1.53, 13.218], [-8.922, 3.851, 13.054], [-19.684, -2.032, 13.068], [-4.661, 1.832, 13.021], [-15.527, -3.638, 13.024], [-10.231, 0.661, 13.142], [-22.327, 0.271, 13.166], [-2.002, -0.617, 13.128], [-14.32, -0.293, 13.14], [-6.493, 1.408, 13.346], [-18.673, 1.367, 13.336], [-5.73, -1.287, 13.316], [-17.888, -1.419, 13.312], [-2.73, 2.075, 13.115], [-15.001, 2.362, 13.09], [-9.501, -2.04, 13.135], [-21.6, -2.393, 13.111], [-10.07, 1.041, 15.26], [-10.856, 3.938, 15.292], [-12.813, 2.015, 15.31], [-14.722, 0.078, 15.173], [-13.463, 4.836, 15.348], [-15.467, 2.894, 15.327], [-17.42, 0.998, 15.322], [-19.444, -0.855, 15.328], [-18.144, 3.87, 15.196], [-20.102, 1.947, 15.193], [-22.079, -0.014, 15.229], [-24.012, -2.005, 15.363], [-22.77, 2.843, 15.333], [-24.711, 0.806, 15.305], [-26.683, -1.124, 15.232], [-28.575, -3.233, 15.323], [-27.302, 1.623, 15.268], [-29.298, -0.48, 15.211], [-8.214, 3.091, 15.342], [-8.829, 5.94, 15.216], [-8.608, 1.605, 17.506], [-9.288, 4.467, 17.47], [-11.222, 2.431, 17.507], [-13.216, 0.472, 17.526], [-11.916, 5.252, 17.537], [-13.893, 3.291, 17.546], [-15.85, 1.287, 17.473], [-17.828, -0.609, 17.538], [-16.561, 4.14, 17.432], [-18.508, 2.227, 17.5], [-20.495, 0.296, 17.487], [-22.43, -1.641, 17.542], [-21.141, 3.073, 17.48], [-23.123, 1.156, 17.504], [-25.107, -0.815, 17.534], [-27.048, -2.77, 17.463], [-25.776, 1.986, 17.542], [-27.77, 0.03, 17.446], [-29.689, -1.987, 17.537], [-30.368, 0.813, 17.51], [-7.02, 2.05, 19.702], [-7.704, 4.865, 19.702], [-9.665, 2.894, 19.702], [-11.627, 0.924, 19.702], [-10.349, 5.71, 19.702], [-12.311, 3.739, 19.702], [-14.272, 1.768, 19.702], [-16.234, -0.202, 19.702], [-14.956, 4.584, 19.702], [-16.918, 2.613, 19.702], [-18.88, 0.642, 19.702], [-20.841, -1.328, 19.702], [-19.564, 3.458, 19.702], [-21.525, 1.487, 19.702], [-23.487, -0.484, 19.702], [-25.449, -2.454, 19.702], [-24.171, 2.331, 19.702], [-26.133, 0.361, 19.702], [-28.094, -1.61, 19.702], [-28.778, 1.205, 19.702], [-10.091, 1.299, 21.949], [-10.775, 4.114, 21.949], [-12.737, 2.144, 21.949], [-14.698, 0.173, 21.949], [-13.421, 4.959, 21.949], [-15.382, 2.988, 21.949], [-17.344, 1.018, 21.949], [-19.306, -0.953, 21.949], [-18.028, 3.833, 21.949], [-19.99, 1.862, 21.949], [-21.951, -0.108, 21.949], [-23.913, -2.079, 21.949], [-22.635, 2.707, 21.949], [-24.597, 0.736, 21.949], [-26.559, -1.235, 21.949], [-28.52, -3.205, 21.949], [-27.243, 1.581, 21.949], [-29.204, -0.39, 21.949], [-8.129, 3.27, 21.949], [-8.813, 6.085, 21.949]]}, "structure_relaxed_by_DFT": {"cell_angstrom": [[-1.368, 5.63, 0.0], [-23.037, -5.63, 0.0], [0.0, 0.0, 27.449]], "elements": ["Ga", "Ga", "Ga", "Ga", "Ga", "Ga", "Ga", "Ga", "O", "O", "O", "O", "O", "O", "O", "O", "O", "O", "O", "O", "Ga", "Ga", "Ga", "Ga", "Ga", "Ga", "Ga", "Ga", "O", "O", "O", "O", "O", "O", "O", "O", "O", "O", "O", "O", "Ga", "Ga", "Ga", "Ga", "Ga", "Ga", "Ga", "Ga", "O", "O", "O", "O", "O", "O", "O", "O", "O", "O", "O", "O", "Ga", "Ga", "Ga", "Ga", "Ga", "Ga", "Ga", "Ga", "O", "O", "O", "O", "O", "O", "O", "O", "O", "O", "O", "O", "Ga", "Ga", "Ga", "Ga", "Ga", "Ga", "Ga", "Ga", "O", "O", "O", "O", "O", "O", "O", "O", "O", "O", "O", "O", "Ga", "Ga", "Ga", "Ga", "Ga", "Ga", "Ga", "Ga", "O", "O", "O", "O", "O", "O", "O", "O", "O", "O", "O", "O", "Pd", "Pd", "Pd", "Pd", "Pd", "Pd", "Pd", "Pd", "Pd", "Pd", "Pd", "Pd", "Pd", "Pd", "Pd", "Pd", "Pd", "Pd", "Pd", "Pd", "Pd", "Pd", "Pd", "Pd", "Pd", "Pd", "Pd", "Pd", "Pd", "Pd", "Pd", "Pd", "Pd", "Pd", "Pd", "Pd", "Pd", "Pd", "Pd", "Pd", "Pd", "Pd", "Pd", "Pd", "Pd", "Pd", "Pd", "Pd", "Pd", "Pd", "Pd", "Pd", "Pd", "Pd", "Pd", "Pd", "Pd", "Pd", "Pd", "Pd", "Pd", "Pd", "Pd", "Pd", "Pd", "Pd", "Pd", "Pd", "Pd", "Pd", "Pd", "Pd", "Pd", "Pd", "Pd", "Pd", "Pd", "Pd", "Pd", "Pd"], "positions_angstrom": [[-5.7, 4.509, 5.843], [-16.534, -1.121, 5.843], [-7.867, 1.117, 5.842], [-18.702, -4.513, 5.842], [-2.08, 0.945, 5.85], [-14.282, 0.945, 5.85], [-10.122, -0.947, 5.85], [-22.324, -0.947, 5.85], [-4.823, 3.044, 5.566], [-15.657, -2.587, 5.566], [-8.747, 2.581, 5.566], [-19.581, -3.049, 5.566], [-24.006, -1.414, 5.524], [-11.804, -1.414, 5.524], [-12.6, 1.412, 5.524], [-0.398, 1.412, 5.524], [-8.323, -0.578, 5.501], [-20.525, -0.578, 5.501], [-3.879, 0.574, 5.5], [-16.081, 0.574, 5.5], [-11.604, 1.645, 7.02], [-22.439, -3.985, 7.02], [-1.965, 3.984, 7.02], [-12.8, -1.646, 7.02], [-8.916, 3.665, 7.067], [-19.751, -1.966, 7.067], [-4.653, 1.963, 7.068], [-15.488, -3.667, 7.068], [-10.246, 0.399, 7.186], [-22.448, 0.399, 7.186], [-1.957, -0.401, 7.186], [-14.159, -0.401, 7.186], [-6.508, 1.296, 7.074], [-18.71, 1.296, 7.074], [-5.693, -1.298, 7.073], [-17.896, -1.298, 7.073], [-2.647, 2.23, 7.177], [-14.849, 2.23, 7.177], [-9.554, -2.232, 7.177], [-21.756, -2.232, 7.177], [-4.714, -1.15, 8.649], [-16.916, -1.15, 8.649], [-7.489, 1.15, 8.649], [-19.691, 1.15, 8.649], [-2.152, 0.874, 8.649], [-14.354, 0.874, 8.649], [-10.05, -0.874, 8.649], [-22.253, -0.874, 8.649], [-4.843, 3.133, 8.649], [-15.678, -2.498, 8.649], [-8.727, 2.498, 8.649], [-19.561, -3.133, 8.649], [-1.057, 4.171, 8.649], [-11.892, -1.46, 8.649], [-12.513, 1.46, 8.649], [-23.347, -4.171, 8.649], [-8.061, -0.622, 8.649], [-20.263, -0.622, 8.649], [-4.141, 0.622, 8.649], [-16.343, 0.622, 8.649], [-11.502, 1.711, 10.155], [-22.325, -4.004, 10.168], [-2.074, 3.923, 10.151], [-12.918, -1.628, 10.165], [-8.942, 3.724, 10.114], [-19.749, -1.956, 10.13], [-4.64, 1.909, 10.114], [-15.495, -3.681, 10.123], [-10.266, 0.358, 10.155], [-22.452, 0.276, 10.185], [-1.948, -0.358, 10.152], [-14.163, -0.282, 10.179], [-6.487, 1.35, 10.166], [-18.682, 1.328, 10.163], [-5.728, -1.344, 10.156], [-17.93, -1.334, 10.158], [-2.662, 2.158, 10.165], [-14.874, 2.229, 10.158], [-9.549, -2.154, 10.166], [-21.736, -2.231, 10.164], [-4.76, -1.22, 11.738], [-16.974, -1.095, 11.735], [-7.462, 1.234, 11.751], [-19.629, 1.083, 11.749], [-2.154, 0.742, 11.719], [-14.4, 0.953, 11.684], [-10.071, -0.729, 11.73], [-22.215, -0.956, 11.695], [-4.936, 3.042, 11.642], [-15.77, -2.448, 11.598], [-8.654, 2.602, 11.647], [-19.467, -3.194, 11.601], [-1.017, 4.097, 11.67], [-11.898, -1.356, 11.7], [-12.567, 1.534, 11.668], [-23.363, -4.27, 11.691], [-8.052, -0.52, 11.652], [-20.193, -0.682, 11.674], [-4.174, 0.535, 11.641], [-16.427, 0.675, 11.659], [-11.59, 1.813, 13.197], [-22.328, -4.102, 13.203], [-2.02, 3.829, 13.18], [-12.956, -1.538, 13.197], [-8.925, 3.846, 13.042], [-19.699, -2.044, 13.056], [-4.673, 1.796, 13.031], [-15.541, -3.61, 13.039], [-10.178, 0.648, 13.067], [-22.307, 0.326, 13.092], [-2.059, -0.632, 13.06], [-14.349, -0.338, 13.076], [-6.52, 1.354, 13.321], [-18.712, 1.397, 13.314], [-5.717, -1.324, 13.293], [-17.911, -1.382, 13.285], [-2.732, 2.086, 13.055], [-14.991, 2.352, 13.035], [-9.5, -2.077, 13.065], [-21.621, -2.372, 13.037], [-10.053, 1.04, 15.188], [-10.861, 3.952, 15.215], [-12.796, 2.015, 15.279], [-14.712, 0.075, 15.108], [-13.46, 4.837, 15.317], [-15.462, 2.882, 15.262], [-17.385, 0.969, 15.27], [-19.446, -0.851, 15.275], [-18.123, 3.855, 15.123], [-20.097, 1.952, 15.095], [-22.062, -0.021, 15.151], [-23.999, -2.002, 15.324], [-22.757, 2.839, 15.265], [-24.697, 0.797, 15.284], [-26.673, -1.115, 15.167], [-28.558, -3.199, 15.278], [-27.295, 1.622, 15.192], [-29.283, -0.462, 15.144], [-8.215, 3.089, 15.298], [-8.823, 5.927, 15.118], [-8.591, 1.609, 17.438], [-9.273, 4.488, 17.39], [-11.194, 2.436, 17.438], [-13.203, 0.472, 17.459], [-11.892, 5.255, 17.464], [-13.881, 3.286, 17.472], [-15.822, 1.283, 17.412], [-17.803, -0.626, 17.464], [-16.543, 4.134, 17.364], [-18.488, 2.217, 17.417], [-20.472, 0.295, 17.419], [-22.401, -1.635, 17.468], [-21.114, 3.056, 17.404], [-23.096, 1.157, 17.44], [-25.094, -0.817, 17.462], [-27.024, -2.765, 17.401], [-25.763, 1.992, 17.471], [-27.749, 0.044, 17.376], [-29.672, -1.967, 17.466], [-30.357, 0.824, 17.43], [-7.001, 2.05, 19.615], [-7.685, 4.866, 19.615], [-9.647, 2.895, 19.615], [-11.608, 0.924, 19.615], [-10.331, 5.71, 19.615], [-12.292, 3.739, 19.615], [-14.254, 1.769, 19.615], [-16.216, -0.202, 19.615], [-14.938, 4.584, 19.615], [-16.9, 2.613, 19.615], [-18.861, 0.643, 19.615], [-20.823, -1.328, 19.615], [-19.545, 3.458, 19.615], [-21.507, 1.487, 19.615], [-23.469, -0.483, 19.615], [-25.43, -2.454, 19.615], [-24.153, 2.332, 19.615], [-26.114, 0.361, 19.615], [-28.076, -1.61, 19.615], [-28.76, 1.206, 19.615], [-10.073, 1.3, 21.861], [-10.757, 4.115, 21.861], [-12.718, 2.144, 21.861], [-14.68, 0.173, 21.861], [-13.402, 4.959, 21.861], [-15.364, 2.989, 21.861], [-17.326, 1.018, 21.861], [-19.287, -0.953, 21.861], [-18.01, 3.833, 21.861], [-19.971, 1.863, 21.861], [-21.933, -0.108, 21.861], [-23.895, -2.079, 21.861], [-22.617, 2.707, 21.861], [-24.579, 0.736, 21.861], [-26.54, -1.234, 21.861], [-28.502, -3.205, 21.861], [-27.224, 1.581, 21.861], [-29.186, -0.39, 21.861], [-8.111, 3.27, 21.861], [-8.795, 6.085, 21.861]]}, "run_times": ["search of a film's placings with PET-MAD (200 atoms): 179 s on 16 vCPUs (AMD EPYC).", "r²SCAN+rVV10 relaxation of a slab, 5 runs (80 to 200 atoms): 63 to 817 s each on 16 vCPUs (AMD EPYC, Intel Xeon).", "r²SCAN+rVV10 levels of a slab (200 atoms): 235 s on 16 vCPUs (Intel Xeon)."]}